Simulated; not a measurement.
{"formula": "ZrIrSn", "space_group": "P-62c", "property": "plasma frequency and Fermi velocity", "method": {"name": "r²SCAN", "program": "The DFT code and BoltzTraP2 26.3.1", "known_error": "In our tests on 28 metals, its plasma frequencies missed the measured ones by 13% in the median and were mostly too high, most of all in the magnets Fe and FeSn, at 1.7 and 2.6 times the measured."}, "notes": ["BoltzTraP2 interpolated the bands from 60 irreducible k-points. The sums over the Fermi surface are at 300 K, without spin–orbit coupling. The plasma frequency is Drude's, unscreened. All electrons are taken to have one mean free path λ, which isn't calculated. Correlations that make electrons heavier are left out."], "structure": {"cell": {"a": 7.343, "c": 7.405}, "sites": [["Zr", "6h", 0.0185, 0.4045, 0.25], ["Ir", "2b", 0, 0, 0.25], ["Ir", "4f", "1/3", "2/3", 0.5385], ["Sn", "6g", 0.7299, 0, 0]], "relaxed_in": "r²SCAN", "starting_structure": "a calculated one from the Materials Project"}, "values": {"plasma_frequency_eV": 1.78, "rms_fermi_velocity_1e5_m_per_s": 2.31, "resistivity_times_mean_free_path_1e-16_ohm_m2": 38.5, "lowest_plasma_frequency_eV": 1.11, "highest_plasma_frequency_eV": 2.66, "resistivity_times_mean_free_path_along_best_axis_1e-16_ohm_m2": 18.7, "resistivity_times_mean_free_path_along_worst_axis_1e-16_ohm_m2": 81.6}, "ground_state": {"method": "r²SCAN", "program": "dft", "energy_above_hull_meV_per_atom": 0, "magnetic_order": "none"}, "notes_on_the_results": {"notes": ["The plasma frequency is 1.11 eV in the ab plane and 2.66 along c, with a root mean square of 1.78.", "The resistivity times λ is 81.6 × 10⁻¹⁶ Ω m² in the ab plane and 18.7 along c, with a harmonic mean of 38.5.", "The remaining notes are on the crystal's structure and ground state.", "Spin–orbit coupling takes the ground state's density of states at the Fermi level from 0.42 to 0.33 per eV per atom."]}, "run_times": {"this_property": ["r²SCAN single point with band energies, 3 runs (18 atoms, 162 k-points): from 21 s (bands at 32 k-points) to 68 s (bands at 320 k-points) on 16 vCPUs (AMD EPYC), summing to 1.9 min.", "BoltzTraP2, band interpolation and Boltzmann transport, 2 runs (18 atoms, 7 bands): 2 s (32 irreducible k-points) and 2 s (60 irreducible k-points) on 4 vCPUs (AMD EPYC).", "Together these used 31 vCPU-minutes."]}}